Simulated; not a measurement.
{"material": "MoSeTe on SnS₂", "family": "stacked monolayers of unlike semiconductors", "design": {"first": "SnS2", "second": "MoSeTe"}, "what": "The band offsets of one monolayer on another. The barrier for an electron is the second sheet's conduction edge less the first's, and for a hole the first's valence edge less the second's. Where a sheet's two faces are of different elements, the one named last faces the other sheet. A polar sheet's free structure may be given either way up. No sheet's stability was tested. Structures are Cartesian, in Å.", "method": "Each free sheet is relaxed in r²SCAN+rVV10 within its structure type, after a rough relaxation in PBEsol. Its band edges against the vacuum are HSE06's, with r²SCAN's shift by spin–orbit coupling. A slightly strained common cell, relaxed in r²SCAN+rVV10, adds the dipole that joining makes. It stands for a twisted or incommensurate stack, on which the spacing and binding depend. The sheets' mixing of states and screening of each other are left out, as are excitons, and an alloy is one ordered cell. All is in VASP, without spin polarisation.", "check_against_measurements": {"summary": "No barrier for electrons was scored against a measurement in this family. Five between dichalcogenides of Mo, W or Pt were missed by 0.07 eV on average (Baranowski 2017, Li 2021, Catanzaro 2023, Zhao 2024, Zhang 2025). The one that was found for another sheet, from MoS₂ into BN, is converted from two measurements for holes that disagree (Xing 2020, Huberich 2026), and the calculation is 1.3 eV under their mean. The barrier for holes failed its check, mostly through doubtful measurements that it missed by up to 2.8 eV, as from WSe₂ into SnS₂ (Zribi 2019). It was 0.4 to 0.5 eV too small into BN from three dichalcogenides (Ulstrup 2019, Sushko 2020, Magorrian 2022), and 0.4 too large from MoSe₂ into PbI₂ (Xiao 2020). From WS₂ into GaS it is 0.97 eV, against 0.58 for stoichiometric GaS and 0.92 for a sulphur-poor film (Lu 2021). The least change below is a guess from those misses. No binding energy was checked.", "properties": {"barrier for electrons": {"bar": "unchecked", "least_change_taken_as_resolved": "0.6 eV"}}, "failed": {"barrier for holes": "an error in a change of 1.12 eV, against a bar of 0.35 and 1.07 for predicting no change, mostly through three doubtful measurements among nine"}}, "caution": "Some of these results are doubtful; see the notes after them.", "first": {"name": "SnS2", "formula": "SnS2", "structure_type": "octahedra, like CdI₂", "edges_against_the_facing_vacuum_eV": {"r2SCAN": {"valence": -7.094, "conduction": -5.125}, "HSE06": {"valence": -7.396, "conduction": -4.936}, "HSE06_with_spin_orbit_shift": {"valence": -7.391, "conduction": -4.934}}, "edges_in_this_cell's_zone": ["0.28 Å⁻¹ from Γ", "M"], "gap_eV": 2.457, "least_direct_gap_eV": 2.74, "vacuum_rise_from_far_to_facing_side_eV": 0.0, "before_relaxing": {"symbols": ["S", "Sn", "S"], "cell": [[3.4892, 0.0, 0.0], [-1.7446, 3.021736, 0.0], [0.0, 0.0, 16.753491]], "positions": [[-0.0, 2.014491, 7.0], [0.0, 0.0, 8.376745], [1.7446, 1.007245, 9.753491]]}, "relaxed": {"symbols": ["S", "Sn", "S"], "cell": [[3.656027, 0.0, 0.0], [-1.828014, 3.166213, 0.0], [0.0, 0.0, 16.933342]], "positions": [[-0.0, 2.110808, 7.0], [-0.0, 0.0, 8.466671], [1.828014, 1.055404, 9.933342]]}}, "second": {"name": "MoSeTe", "formula": "MoTeSe", "structure_type": "trigonal prisms, like MoS₂", "edges_against_the_facing_vacuum_eV": {"r2SCAN": {"valence": -4.926, "conduction": -3.547}, "HSE06": {"valence": -5.104, "conduction": -3.388}, "HSE06_with_spin_orbit_shift": {"valence": -4.988, "conduction": -3.395}}, "edges_in_this_cell's_zone": ["K", "K"], "gap_eV": 1.592, "least_direct_gap_eV": 1.592, "vacuum_rise_from_far_to_facing_side_eV": -0.82, "before_relaxing": {"symbols": ["Se", "Mo", "Te"], "cell": [[3.3536, 0.0, 0.0], [-1.6768, 2.904303, 0.0], [0.0, 0.0, 17.613473]], "positions": [[-0.0, 1.936202, 7.0], [0.0, 0.0, 8.674731], [-0.0, 1.936202, 10.613473]]}, "relaxed": {"symbols": ["Se", "Mo", "Te"], "cell": [[3.423682, 0.0, 0.0], [-1.711841, 2.964995, 0.0], [0.0, 0.0, 17.458476]], "positions": [[-0.0, 1.976664, 7.0], [-0.0, 0.0, 8.606471], [-0.0, 1.976664, 10.458476]]}}, "alignment": "type II, with electrons in SnS₂ and holes in MoSeTe, 0.20 eV apart", "barriers_from_first_into_second_eV": {"electron": 1.392, "hole": -2.256}, "stack": {"principal_strains": [[-0.0126, -0.0126], [0.0131, 0.0131]], "spacing_A": 3.68, "rigid_binding_meV_per_A2": 14.69, "rise_of_second_sheet_by_the_dipole_eV": -0.147, "before_relaxing": {"symbols": ["S", "Sn", "S", "S", "Sn", "S", "S", "Sn", "S", "S", "Sn", "S", "S", "Sn", "S", "S", "Sn", "S", "S", "Sn", "S", "S", "Sn", "S", "S", "Sn", "S", "S", "Sn", "S", "S", "Sn", "S", "S", "Sn", "S", "Se", "Mo", "Te", "Se", "Mo", "Te", "Se", "Mo", "Te", "Se", "Mo", "Te", "Se", "Mo", "Te", "Se", "Mo", "Te", "Se", "Mo", "Te", "Se", "Mo", "Te", "Se", "Mo", "Te", "Se", "Mo", "Te", "Se", "Mo", "Te", "Se", "Mo", "Te", "Se", "Mo", "Te"], "cell": [[12.505584, 0.0, 0.0], [-6.252792, 10.830151, 0.0], [0.0, 0.0, 23.883818]], "positions": [[-1.042132, 9.025126, 7.0], [-3.126396, 9.025126, 8.466671], [-2.084264, 7.2201, 9.933342], [-1.042132, 5.415075, 7.0], [-3.126396, 5.415076, 8.466671], [-2.084264, 3.61005, 9.933342], [2.084264, 7.2201, 7.0], [0.0, 7.220101, 8.466671], [1.042132, 5.415075, 9.933342], [5.21066, 9.025126, 7.0], [3.126396, 9.025126, 8.466671], [4.168528, 7.2201, 9.933342], [2.084263, 3.61005, 7.0], [0.0, 3.61005, 8.466671], [1.042132, 1.805025, 9.933342], [5.210659, 5.415075, 7.0], [3.126396, 5.415076, 8.466671], [4.168528, 3.61005, 9.933342], [-4.168528, 7.2201, 7.0], [6.252792, 7.220101, 8.466671], [7.294924, 5.415075, 9.933342], [2.084263, -0.0, 7.0], [0.0, 0.0, 8.466671], [-5.21066, 9.025125, 9.933342], [5.210659, 1.805025, 7.0], [3.126396, 1.805025, 8.466671], [4.168528, -1e-06, 9.933342], [8.337055, 3.61005, 7.0], [6.252792, 3.61005, 8.466671], [7.294924, 1.805025, 9.933342], [8.337055, -0.0, 7.0], [6.252792, 0.0, 8.466671], [1.042132, 9.025125, 9.933342], [-1.042133, 1.805025, 7.0], [9.379188, 1.805025, 8.466671], [10.42132, -1e-06, 9.933342], [7.043776, 5.723923, 16.883818], [7.52476, 7.667797, 15.277347], [7.043776, 5.723923, 13.425342], [8.005744, 2.391569, 16.883818], [8.486728, 4.335443, 15.277347], [8.005744, 2.391569, 13.425342], [2.71492, 9.889366, 16.883818], [9.448696, 1.003089, 15.277347], [2.71492, 9.889366, 13.425342], [3.676888, 6.557011, 16.883818], [4.157872, 8.500885, 15.277347], [3.676888, 6.557011, 13.425342], [4.638856, 3.224657, 16.883818], [5.11984, 5.168531, 15.277347], [4.638856, 3.224657, 13.425342], [-0.651968, 10.722454, 16.883818], [6.081808, 1.836177, 15.277347], [-0.651968, 10.722454, 13.425342], [0.31, 7.3901, 16.883818], [0.790984, 9.333974, 15.277347], [0.31, 7.3901, 13.425342], [1.271968, 4.057746, 16.883818], [1.752952, 6.00162, 15.277347], [1.271968, 4.057746, 13.425342], [2.233936, 0.725392, 16.883818], [2.71492, 2.669266, 15.277347], [2.233936, 0.725392, 13.425342], [-3.056888, 8.223189, 16.883818], [-2.575904, 10.167062, 15.277347], [-3.056888, 8.223189, 13.425342], [-2.09492, 4.890834, 16.883818], [-1.613936, 6.834708, 15.277347], [-2.09492, 4.890834, 13.425342], [11.372632, 1.55848, 16.883818], [-0.651968, 3.502354, 15.277347], [11.372632, 1.55848, 13.425342], [6.081808, 9.056277, 16.883818], [0.31, 0.17, 15.277347], [6.081808, 9.056277, 13.425342]]}, "relaxed": {"symbols": ["S", "Sn", "S", "S", "Sn", "S", "S", "Sn", "S", "S", "Sn", "S", "S", "Sn", "S", "S", "Sn", "S", "S", "Sn", "S", "S", "Sn", "S", "S", "Sn", "S", "S", "Sn", "S", "S", "Sn", "S", "S", "Sn", "S", "Se", "Mo", "Te", "Se", "Mo", "Te", "Se", "Mo", "Te", "Se", "Mo", "Te", "Se", "Mo", "Te", "Se", "Mo", "Te", "Se", "Mo", "Te", "Se", "Mo", "Te", "Se", "Mo", "Te", "Se", "Mo", "Te", "Se", "Mo", "Te", "Se", "Mo", "Te", "Se", "Mo", "Te"], "cell": [[12.505584, 0.0, 0.0], [-6.252792, 10.830151, 0.0], [0.0, 0.0, 24.074309]], "positions": [[-1.042665, 9.024867, 7.001465], [-3.126971, 9.02538, 8.481261], [-2.081519, 7.21848, 9.968435], [-1.041428, 5.413956, 7.000889], [-3.125748, 5.415205, 8.480831], [10.421562, 3.604704, 9.967239], [2.084454, 7.220697, 7.001096], [9.5e-05, 7.219927, 8.482205], [1.04085, 5.418245, 9.968065], [5.211018, 9.025936, 7.000252], [3.126421, 9.025828, 8.480945], [4.17302, 7.225642, 9.963227], [2.083144, 3.609149, 7.00028], [0.000261, 3.609346, 8.48042], [1.041524, 1.807992, 9.969193], [5.211108, 5.415375, 7.000355], [3.125961, 5.414566, 8.480487], [4.165666, 3.612612, 9.961198], [8.336879, 7.22067, 7.000684], [6.252304, 7.220933, 8.479021], [7.295574, 5.41192, 9.95924], [2.083781, 0.000505, 7.000392], [-0.00035, 0.000425, 8.480935], [7.300139, 9.023134, 9.966778], [5.209642, 1.80545, 7.000654], [3.125837, 1.804234, 8.479947], [-2.088463, 10.830359, 9.968462], [8.337547, 3.608814, 7.000314], [6.253198, 3.609834, 8.478618], [7.291213, 1.803082, 9.964459], [8.338353, 0.000359, 7.000821], [6.253254, -9.1e-05, 8.482457], [1.042337, 9.025019, 9.969774], [11.463621, 1.805067, 7.0], [9.380285, 1.805203, 8.480047], [4.168242, 10.829684, 9.969194], [7.042894, 5.724102, 17.074309], [7.523908, 7.668856, 15.48342], [7.041675, 5.726351, 13.653883], [8.005849, 2.391778, 17.073591], [8.487096, 4.336643, 15.48404], [8.008834, 2.39457, 13.64901], [2.715249, 9.889235, 17.073193], [9.449371, 1.003244, 15.48151], [2.714327, 9.888103, 13.643537], [3.676873, 6.55707, 17.074115], [4.156996, 8.500496, 15.48243], [3.673911, 6.553102, 13.649951], [4.638851, 3.224321, 17.074214], [5.119368, 5.168067, 15.485329], [4.642368, 3.222398, 13.652087], [-0.652271, 10.723044, 17.072765], [6.08322, 1.835895, 15.483628], [-0.648637, 10.722424, 13.644267], [0.309593, 7.389686, 17.072878], [0.791314, 9.333664, 15.481348], [0.308663, 7.389169, 13.642378], [1.272346, 4.058213, 17.073238], [1.752245, 6.000663, 15.482322], [1.272678, 4.055515, 13.645047], [2.233839, 0.724675, 17.073399], [2.715162, 2.66818, 15.482501], [2.235621, 0.723811, 13.643786], [-3.056738, 8.223388, 17.073287], [-2.575559, 10.167276, 15.481397], [-3.058307, 8.225618, 13.644416], [-2.094898, 4.890459, 17.073537], [-1.614293, 6.835425, 15.481669], [-2.095485, 4.894627, 13.645543], [11.372329, 1.55847, 17.072964], [-0.651804, 3.50245, 15.481017], [11.372561, 1.559426, 13.642899], [6.081781, 9.056581, 17.073607], [0.309701, 0.170169, 15.48077], [6.078105, 9.055791, 13.646087]]}}, "notes_on_the_results": {"warnings": ["Whatever its alignment is said to be, the junction has next to no gap, by HSE06's or r²SCAN's edges or at the k-points of the strained stack. Electrons can then cross between the sheets, which the stack's coarse k-mesh counts badly, so the dipole, the barriers and the type of alignment are unreliable."]}, "run_times": ["r²SCAN+rVV10 relaxation of a free sheet in VASP, on 9×9 k-points, 2 runs (3 atoms): 256 to 276 s each on 16 vCPUs (AMD EPYC, Intel Xeon).", "r²SCAN and HSE06 bands of a free sheet in VASP, on 18×18 k-points, 2 runs (3 atoms): 174 to 312 s each on 16 vCPUs (Intel Xeon).", "r²SCAN bands of a free sheet with spin–orbit coupling in VASP, on 36×36 k-points, 2 runs (3 atoms): 240 to 416 s each on 16 vCPUs (Intel Xeon).", "r²SCAN+rVV10 search for the stack's spacing in VASP, on 2×2 k-points (75 atoms): 2,373 s on 60 vCPUs (AMD EPYC).", "r²SCAN+rVV10 relaxation of the stack in VASP, on 2×2 k-points (75 atoms): 1,483 s on 60 vCPUs (AMD EPYC).", "r²SCAN+rVV10 energy and dipole of the stack in VASP, on 2×2 k-points (75 atoms): 900 s on 60 vCPUs (AMD EPYC).", "r²SCAN+rVV10 energy and dipole of the stack's lower sheet in VASP, on 2×2 k-points (36 atoms): 777 s on 60 vCPUs (AMD EPYC).", "r²SCAN+rVV10 energy and dipole of the stack's upper sheet in VASP, on 2×2 k-points (39 atoms): 376 s on 60 vCPUs (AMD EPYC)."]}